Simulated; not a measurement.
{"formula": "Y4Bi3As", "space_group": "Cmmm", "property": "Bader charges", "method": {"name": "r²SCAN+rVV10, with Bader's analysis of the density", "program": "our DFT code", "known_error": "In our tests on over 100 crystals, our DFT code's and VASP's mean charges of an element differed by 0.01 e in the median, and by about 0.3 e at most, in perchlorates, where our DFT code's match a calculation with all the electrons."}, "notes": ["A Bader charge is not an oxidation state: in a salt it's usually smaller, and in an alloy it also counts how the atoms share the space.", "Our own script averages the atoms' charges, and gives any maximum of the density on a bond between two like atoms of a non-metal or metalloid to those atoms.", "Electrons between the atoms, as in an electride, count as an atom's unless the density has a maximum there.", "The values leave out spin–orbit coupling."], "values": {"mean_charges_e": {"Y": 1.73, "Bi": -1.68, "As": -1.89}, "mean_basin_volumes_Å3": {"Y": 17.0, "Bi": 43.3, "As": 37.2}}, "structure": {"cell": {"a": 8.756, "b": 12.348, "c": 4.35}, "sites": [["Y", "4g", 0.2353, 0, 0], ["Y", "4j", 0, 0.2421, 0.5], ["Bi", "2c", 0.5, 0, 0.5], ["Bi", "4e", 0.25, 0.25, 0], ["As", "2d", 0, 0, 0.5]], "relaxed_in": "r²SCAN+rVV10", "starting_structure": "a calculated one from the Alexandria database"}, "ground_state": {"method": "r²SCAN+rVV10", "program": "our DFT code", "energy_above_hull_meV_per_atom": 36, "magnetic_order": "none"}, "run_times": {"this_property": ["Our DFT code, r²SCAN+rVV10 single point with Bader charges (8 atoms, 384 k-points): 12 s on 16 vCPUs (AMD EPYC)."]}}